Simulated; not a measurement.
{"formula": "YNiGa2", "space_group": "Cmcm", "property": "dilute substitutional solute", "of": {"solute": "Cu"}, "method": {"name": "r²SCAN supercell, relaxed in a fixed cell and corrected for its strain", "program": "dft", "known_error": "In pure non-magnetic metals, plain r²SCAN missed 22 measured heats of solution by 0.13 eV on average and up to 0.5, 32 changes of volume by 0.6 Å³ and up to 3.8, with transition metals' the worst, and 18 bindings with a vacancy by 0.07 eV and up to 0.2, and all three heats at saturation were 0.3 to 0.7 eV too high; no compound was checked."}, "notes": ["One atom of Cu took the place of one of Ni or Ga or Y in a supercell of 48 atoms that repeats every 10.2 Å, and the atoms were relaxed in the fixed cell. Each of three unlike sites was calculated.", "The remaining notes are on the crystal's structure and ground state.", "A real form can lie above another if it is made at high pressure or temperature. DFT can also misrank two forms, as r²SCAN puts rutile above anatase, and hcp Co above bcc."], "caution": "Some of these results are doubtful; see the notes after them.", "structure": {"cell": {"a": 4.063, "b": 10.183, "c": 6.628}, "sites": [["Y", "4c", 0, 0.0684, 0.25], ["Ni", "4c", 0, 0.7879, 0.25], ["Ga", "8f", 0, 0.3504, 0.0551]], "relaxed_in": "r²SCAN", "starting_structure": "a measured one from the Crystallography Open Database"}, "values": {"replaces": "Ni", "heat_of_solution_from_its_element_eV": 0.03, "chemical_potential_of_the_replaced_atom_for_that_heat_from_its_element_eV": -0.46, "heat_of_solution_at_saturation_eV": 0.09, "change_of_volume_Å3_per_solute_atom": 1.9}, "ground_state": {"method": "r²SCAN", "program": "dft", "energy_above_hull_meV_per_atom": 14, "magnetic_order": "none"}, "notes_on_the_results": {"notes": ["Its heat of solution on Ni is 0.03 eV, counted from fcc Cu (space group Fm-3m). That is for the growth of the host that favours the solute most, with a chemical potential, counted from the element at 0 K, of −0.46 eV for Ni, in equilibrium with solid YGa₂ from the Materials Project. The heat would be 0.31 eV on Ga and 1.46 eV on Y, in the growth that favours each. So those differences needn't be site preferences. The Cu prefers the site of Ni to that of Ga by 0.41 eV where the host is grown poorest in Ni, the site of Ni to that of Ga by 0.15 eV where it is poorest in Ga, and the site of Ni to that of Ga by 0.62 eV where it is poorest in Y. At saturation the heat on Ni is 0.09 eV, with chemical potentials, counted from the elements at 0 K, of −0.04 eV for Cu and −0.44 eV for Ni, in equilibrium with solid YCuGa₂ (structure by analogy). That heat depends on how stable solid YCuGa₂ really is, for which only a predicted structure was used. The higher the heat at saturation, the less dissolves.", "With the Cu on Ni, relaxing moves the nearest atoms: 6 Ga by 0.04 Å outwards; 1 Y by 0.06 Å outwards. The Cu stays on the site, and as nearest neighbours has 6 Ga at 2.52 Å and 1 Y at 2.91 Å. By the cell's stress and the host's bulk modulus, each atom of Cu would swell the crystal by 1.9 Å³, or 11% of a mean atom's volume. The Cu has next to no moment.", "On Ga the Cu would change the volume by −1.8 Å³, and has 3 Ga at 2.51 to 2.91 Å, 3 Ni at 2.55 Å and 2 Y at 2.95 Å. On Y it would change the volume by −6.7 Å³, ends 1.02 Å off the site, and has 4 Ga at 2.54 to 2.60 Å and 2 Ni at 2.59 to 2.74 Å.", "No site between the atoms was calculated. Each cell was relaxed again after the Cu had been pushed 0.3 Å off its place, so that no symmetry could hold it. That lowered the cell's energy by 0.15 eV for the lone Cu on Y, and the results above are for that form. A lower form may still have been missed. Zero-point motion and the entropy of vibrations are left out.", "The remaining notes are on the crystal's structure and ground state.", "The crystal lies 14 meV per atom above another structure of this formula, one built by analogy with a form of SmNiGa₂, in space group Cmmm."]}, "run_times": {"this_property": ["Choice of a supercell: 3 s on 16 vCPUs (AMD EPYC).", "r²SCAN single point, 11 runs: from 27 s (8 atoms, 1,152 k-points) to 5.8 min (48 atoms, 192 k-points) on 16 vCPUs (AMD EPYC), summing to 19 min.", "r²SCAN relaxation in a fixed cell, 10 runs (48 atoms, 3×3×3 k-mesh): from 32 s (4 steps) to 1.8 min (7 steps) on 16 vCPUs, summing to 9.8 min.", "Together these used 7.6 vCPU-hours.", "Its runs, timed or not, include those on the perfect crystal, but not any shared ones behind its elements' energies and its competing phases."]}}